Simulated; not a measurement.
{"formula": "Hf4MoC3N2", "space_group": "R-3m", "property": "plasma frequency and Fermi velocity", "method": {"name": "r²SCAN", "program": "The DFT code and BoltzTraP2 26.3.1", "known_error": "In our tests on 28 metals, its plasma frequencies missed the measured ones by 13% in the median and were mostly too high, most of all in the magnets Fe and FeSn, at 1.7 and 2.6 times the measured."}, "notes": ["BoltzTraP2 interpolated the bands from 515 irreducible k-points. The sums over the Fermi surface are at 300 K, without spin–orbit coupling. The plasma frequency is Drude's, unscreened. All electrons are taken to have one mean free path λ, which isn't calculated. Correlations that make electrons heavier are left out."], "structure": {"cell": {"a": 3.219, "c": 39.104}, "sites": [["Hf", "6c", 0, 0, 0.1997], ["Hf", "6c", 0, 0, 0.3966], ["Mo", "3a", 0, 0, 0], ["C", "3b", 0, 0, 0.5], ["C", "6c", 0, 0, 0.3016], ["N", "6c", 0, 0, 0.0982]], "relaxed_in": "r²SCAN", "starting_structure": "a calculated one, made by putting other elements into a structure from the Materials Project or the Crystallography Open Database and relaxing it with the learned potential PET-OMat"}, "values": {"plasma_frequency_eV": 3.89, "rms_fermi_velocity_1e5_m_per_s": 5.59, "resistivity_times_mean_free_path_1e-16_ohm_m2": 19.3, "lowest_plasma_frequency_eV": 1.87, "highest_plasma_frequency_eV": 4.58, "resistivity_times_mean_free_path_along_best_axis_1e-16_ohm_m2": 14.0, "resistivity_times_mean_free_path_along_worst_axis_1e-16_ohm_m2": 77.4}, "ground_state": {"method": "r²SCAN", "program": "dft", "energy_above_hull_meV_per_atom": 51, "magnetic_order": "none"}, "notes_on_the_results": {"notes": ["The plasma frequency is 4.58 eV in the ab plane and 1.87 along c, with a root mean square of 3.89. On their own k-mesh, these sums have 0.22 states per eV and atom at the Fermi level.", "The resistivity times λ is 14.0 × 10⁻¹⁶ Ω m² in the ab plane and 77.4 along c, with a harmonic mean of 19.3."]}, "run_times": {"this_property": ["r²SCAN single point with band energies (10 atoms, 400 k-points, bands at 72 k-points): 11 s on 4 vCPUs (AMD EPYC).", "r²SCAN single point with band energies, 4 runs (10 atoms, 400 k-points): from 10 s (bands at 165 k-points) to 16 s (bands at 515 k-points) on 16 vCPUs (AMD EPYC), summing to 53 s.", "BoltzTraP2, band interpolation and Boltzmann transport, 3 runs (10 atoms, 4 bands): from 4 s (72 irreducible k-points) to 7 s (515 irreducible k-points) on 4 vCPUs (AMD EPYC), summing to 15 s.", "Together these used 16 vCPU-minutes."]}}